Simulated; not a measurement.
{"formula": "KPrSiS4", "space_group": "P2_1", "property": "Bader charges", "method": {"name": "r²SCAN+rVV10, with Bader's analysis of the density", "program": "our DFT code", "known_error": "In our tests on ten compounds of lanthanides with 4f in the core, our DFT code's charge on the lanthanide was 0.03 to 0.08 e higher than VASP's, and no other element's differed by more."}, "notes": ["A Bader charge is not an oxidation state: in a salt it's usually smaller, and in an alloy it also counts how the atoms share the space.", "Our own script averages the atoms' charges, and gives any maximum of the density on a bond between two like atoms of a non-metal or metalloid to those atoms.", "The remaining notes are on the crystal's structure and ground state.", "Pr is calculated as trivalent, with its 4f electrons held in the core, so their moment and levels are left out. Its PAW file is pslibrary's, regenerated with an added f projector that was set by agreement with VASP.", "The gap in r²SCAN+rVV10 is usually too narrow, but the 4f levels that are left out, above all Pr's and Tb's, can really lie inside a wide gap, and make the real one narrower still."], "structure": {"cell": {"a": 6.523, "b": 6.617, "c": 8.574, "beta": 107.72}, "sites": [["K", "2a", 0.2223, 0, 0.4324], ["Pr", "2a", 0.2706, 0.0132, 0.9487], ["Si", "2a", 0.2864, 0.4885, 0.1879], ["S", "2a", 0.0917, 0.4878, 0.3423], ["S", "2a", 0.1018, 0.456, 0.9367], ["S", "2a", 0.4834, 0.7506, 0.2221], ["S", "2a", 0.4847, 0.75, 0.7655]], "relaxed_in": "r²SCAN+rVV10", "starting_structure": "a calculated one from the Open Quantum Materials Database"}, "values": {"mean_charges_e": {"K": 0.85, "Pr": 1.99, "Si": 2.71, "S": -1.39}, "mean_basin_volumes_Å3": {"K": 21.5, "Pr": 19.6, "Si": 5.4, "S": 32.4}}, "ground_state": {"method": "r²SCAN+rVV10", "program": "our DFT code", "energy_above_hull_meV_per_atom": 0, "magnetic_order_without_4f_moments": "none"}, "run_times": {"this_property": ["Our DFT code, r²SCAN+rVV10 single point with Bader charges (14 atoms, 120 k-points): 21 s on 16 vCPUs (AMD EPYC)."]}}